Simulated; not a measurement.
{"formula": "Zn3InAlO6", "space_group": "R3m", "property": "dielectric response", "method": {"name": "r²SCAN perturbation theory, at 0 K", "program": "dft", "known_error": "In our tests against measurements, in r²SCAN, electronic permittivities of main-group and closed-shell compounds were typically 4% too high (65 crystals), and static ones under 20 were 4% off (85, mostly measured at room temperature)."}, "notes": ["The indices and the reflectance, at normal incidence, hold well below the gap and above the vibrations, and the polarisability is by Clausius and Mossotti's relation. A single permittivity is a mean over directions, and the single index and the reflectance follow from the mean electronic permittivity. The principal indices are listed lowest first, and the birefringence is their spread.", "Tensors have x along a and y in the plane of a and b, and a Born tensor is that of the atom at its site's listed position, with a row for each direction of the field. An element's sites are numbered in the structure's order.", "The listed frequencies are harmonic, at Γ and transverse, with each degenerate set given once. Stability away from Γ wasn't calculated.", "The static permittivity is for a cell that keeps its shape, so it leaves out any part from a piezoelectric strain.", "The remaining notes are on the crystal's structure and ground state.", "The gap of an oxide of Zn, Cd, In or tetravalent Sn in r²SCAN is often half the real one."], "values": {"static_permittivity": 9.52, "electronic_permittivity": 3.86, "ionic_permittivity": 5.66, "refractive_index": 1.96, "principal_refractive_indices": [1.95, 1.972, 1.972], "birefringence": 0.022, "reflectance_below_the_gap": 0.106, "electronic_polarisability_Å3_per_formula_unit": 14.7, "static_permittivity_tensor": [[9.26, 0, 0], [0, 9.26, 0], [0, 0, 10.0]], "electronic_permittivity_tensor": [[3.89, 0, 0], [0, 3.89, 0], [0, 0, 3.8]], "born_charges_e": [{"site": "Zn1", "mean": 2.16, "tensor": [[2.01, 0, 0], [0, 2.01, 0], [0, 0, 2.45]]}, {"site": "Zn2", "mean": 2.13, "tensor": [[2.01, 0, 0], [0, 2.01, 0], [0, 0, 2.37]]}, {"site": "Zn3", "mean": 2.08, "tensor": [[2.1, 0, 0], [0, 2.1, 0], [0, 0, 2.05]]}, {"site": "In", "mean": 3.06, "tensor": [[3.44, 0, 0], [0, 3.44, 0], [0, 0, 2.3]]}, {"site": "Al", "mean": 2.98, "tensor": [[2.68, 0, 0], [0, 2.68, 0], [0, 0, 3.58]]}, {"site": "O1", "mean": -2.11, "tensor": [[-2.09, 0, 0], [0, -2.09, 0], [0, 0, -2.13]]}, {"site": "O2", "mean": -2.04, "tensor": [[-2.08, 0, 0], [0, -2.08, 0], [0, 0, -1.96]]}, {"site": "O3", "mean": -2.08, "tensor": [[-2.0, 0, 0], [0, -2.0, 0], [0, 0, -2.24]]}, {"site": "O4", "mean": -2.08, "tensor": [[-2.0, 0, 0], [0, -2.0, 0], [0, 0, -2.24]]}, {"site": "O5", "mean": -2.05, "tensor": [[-2.04, 0, 0], [0, -2.04, 0], [0, 0, -2.07]]}, {"site": "O6", "mean": -2.05, "tensor": [[-2.02, 0, 0], [0, -2.02, 0], [0, 0, -2.1]]}], "infrared_active_frequencies_cm-1": [55, 69, 106, 149, 173, 206, 255, 271, 346, 359, 402, 441, 450, 452, 562, 575, 590, 603, 643, 697], "permittivity_that_each_adds": [0.26, 0.0, 0.0, 0.21, 0.1, 0.08, 0.06, 0.51, 0.01, 1.66, 0.47, 0.04, 0.78, 1.06, 0.0, 0.28, 0.06, 0.02, 0.0, 0.06], "other_optical_frequencies_cm-1": [], "highest_polar_longitudinal_frequency_cm-1": 743}, "structure": {"cell": {"a": 3.249, "c": 41.285}, "sites": [["Zn", "3a", 0, 0, 0], ["Zn", "3a", 0, 0, 0.1222], ["Zn", "3a", 0, 0, 0.5184], ["In", "3a", 0, 0, 0.2592], ["Al", "3a", 0, 0, 0.3944], ["O", "3a", 0, 0, 0.0612], ["O", "3a", 0, 0, 0.1699], ["O", "3a", 0, 0, 0.349], ["O", "3a", 0, 0, 0.44], ["O", "3a", 0, 0, 0.5659], ["O", "3a", 0, 0, 0.9527]], "relaxed_in": "r²SCAN", "starting_structure": "a calculated one, made by putting other elements into a structure from the Materials Project or the Crystallography Open Database and relaxing it with the learned potential PET-OMat"}, "ground_state": {"method": "r²SCAN", "program": "dft", "energy_above_hull_meV_per_atom": 33, "magnetic_order": "none"}, "notes_on_the_results": {"notes": ["Of the 5.66 that the ions add to the mean permittivity, 1.66 comes from the vibration at 359 cm⁻¹ (kinetic energy 80% O and 19% In), 1.06 from that at 452 cm⁻¹ (70% O and 22% Al) and 0.78 from that at 450 cm⁻¹ (83% O). The lowest vibration that adds 0.1 or more is at 55 cm⁻¹ (46% In, 28% Zn and 20% O), and adds 0.26. The polar vibrations' mean frequency, weighted by what each adds and taken over inverse squares, is 204 cm⁻¹.", "The lowest optical vibration's kinetic energy is 46% In, 28% Zn and 20% O, and the highest one's 60% O and 36% Al."]}, "run_times": {"this_property": ["r²SCAN DFPT Γ-point phonons, permittivity and Born charges with their ground state (11 atoms, 169 k-points, further k-points of its own for the field's response): 47 s on 16 vCPUs (AMD EPYC)."]}}